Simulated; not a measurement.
{"formula": "Ti8Sn2C3N3", "space_group": "P-3m1", "property": "plasma frequency and Fermi velocity", "method": {"name": "r²SCAN", "program": "The DFT code and BoltzTraP2 26.3.1", "known_error": "In our tests on 28 metals, its plasma frequencies missed the measured ones by 13% in the median and were mostly too high, most of all in the magnets Fe and FeSn, at 1.7 and 2.6 times the measured."}, "notes": ["BoltzTraP2 interpolated the bands from 334 irreducible k-points. The sums over the Fermi surface are at 300 K, without spin–orbit coupling. The plasma frequency is Drude's, unscreened. All electrons are taken to have one mean free path λ, which isn't calculated. Correlations that make electrons heavier are left out."], "values": {"plasma_frequency_eV": 2.98, "rms_fermi_velocity_1e5_m_per_s": 3.51, "resistivity_times_mean_free_path_1e-16_ohm_m2": 21.6, "lowest_plasma_frequency_eV": 1.9, "highest_plasma_frequency_eV": 3.39, "resistivity_times_mean_free_path_along_best_axis_1e-16_ohm_m2": 17.1, "resistivity_times_mean_free_path_along_worst_axis_1e-16_ohm_m2": 45.6}, "structure": {"cell": {"a": 3.082, "c": 23.589}, "sites": [["Ti", "2c", 0, 0, 0.1526], ["Ti", "2c", 0, 0, 0.3507], ["Ti", "2d", "1/3", "2/3", 0.0508], ["Ti", "2d", "1/3", "2/3", 0.4476], ["Sn", "2d", "1/3", "2/3", 0.2518], ["C", "1a", 0, 0, 0], ["C", "2d", "1/3", "2/3", 0.8925], ["N", "1b", 0, 0, 0.5], ["N", "2d", "1/3", "2/3", 0.6023]], "relaxed_in": "r²SCAN", "starting_structure": "a calculated one from the Open Quantum Materials Database"}, "ground_state": {"method": "r²SCAN", "program": "dft", "energy_above_hull_meV_per_atom": 39, "magnetic_order": "none"}, "notes_on_the_results": {"notes": ["The plasma frequency is 3.39 eV in the ab plane and 1.90 along c, with a root mean square of 2.98. On their own k-mesh, these sums have 0.33 states per eV and atom at the Fermi level.", "The resistivity times λ is 17.1 × 10⁻¹⁶ Ω m² in the ab plane and 45.6 along c, with a harmonic mean of 21.6."]}, "run_times": {"this_property": ["r²SCAN single point with band energies, 5 runs (16 atoms, 338 k-points): from 10 s (bands at 54 k-points) to 24 s (bands at 320 k-points) on 16 vCPUs (AMD EPYC), summing to 85 s.", "BoltzTraP2, band interpolation and Boltzmann transport, 3 runs (16 atoms, 8 bands): from 5 s (128 irreducible k-points) to 6 s (334 irreducible k-points) on 4 vCPUs (AMD EPYC), summing to 17 s.", "Together these used 24 vCPU-minutes."]}}